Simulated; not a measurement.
{"series": "Zn(N(CH3)2)(C2H5)* → Zn(N(CH3)2)* + C2H5*, on the clean faces of conductors", "what_changes": "the face", "about": "These values are gathered from the members' own records, and the series may have further members that aren't given here. A pair of members is compared in the methods that have both. The methods disagree on it if two put it in opposite orders, each by more than any stated margin, and it's otherwise too close to tell if one is within that margin. Signs are counted likewise. A percentage is null where the mean size is within the margin. Agreement between methods doesn't show that they're right.", "quantities": [{"quantity": "the reaction's energy, in eV", "methods_and_checks": ["Plane-wave PAW DFT. rev-vdW-DF2 made the structures and vibrations, from starts that learned potentials proposed, and r²SCAN+rVV10, optB88-vdW and RPBE are single points on those structures. optB88-vdW is close kin to rev-vdW-DF2, so their agreement shows little, and RPBE has no dispersion, so it binds large fragments too weakly. A star marks what is adsorbed. Each fragment is alone in its cell on a clean face, where a film that grows is crowded and rough. Energies are electronic, with no zero-point energy unless they say so. Against 9 binding energies of H, O and small molecules on Ru, Rh and Ir, derived from measurements, the mean absolute error was 0.33 eV (29% of the mean size) in rev-vdW-DF2, 0.49 (43%) in r²SCAN+rVV10, 0.33 (29%) in optB88-vdW and 0.29 (25%) in RPBE. In rev-vdW-DF2, all of them were too strong. RPBE's error is mostly that of NH₃ and two alkanes, which it binds too weakly or not at all. In rev-vdW-DF2, 7 differences between them of over 0.2 eV (0.61 on average) were 25% off, and 100% had the right sign. So rev-vdW-DF2 missed our pass mark (0.2 eV and 25%, with differences under 50% off and 85% right in sign). Trends between faces are barely tested. No measured case had a halogen, a precursor or a large ligand, or was on Mo or a compound. In all 26 whole reactions that were checked against tabulated enthalpies (of metal halides, carbonyls and RuO₄), all four methods put the way from the gaseous precursor to the film too far uphill, by a mean 1.6 to 1.9 eV a molecule (47% to 57% of the mean size). Their spread doesn't show this error, and how it's shared among the steps is unknown."], "members": [{"member": "Mo(110)", "rev-vdW-DF2": -0.7, "r²SCAN+rVV10": -0.78, "optB88-vdW": -0.56, "RPBE": -0.24}, {"member": "W(110)", "rev-vdW-DF2": -0.74, "r²SCAN+rVV10": -0.85, "optB88-vdW": -0.57, "RPBE": -0.35}], "agreement": {"margin": 0.05, "all methods but RPBE": {"on_each_member's_sign": {"agree": 2, "disagree": 0}, "on_each_pair's_order": {"agree": 0, "disagree": 0, "too_close_to_tell": 1}}, "all methods": {"on_each_member's_sign": {"agree": 2, "disagree": 0}, "on_each_pair's_order": {"agree": 0, "disagree": 0, "too_close_to_tell": 1}}, "r²SCAN+rVV10 against rev-vdW-DF2": {"on_each_member's_sign": {"agree": 2, "disagree": 0}, "on_each_pair's_order": {"agree": 0, "disagree": 0, "too_close_to_tell": 1}, "mean_difference": -0.095, "mean_absolute_difference_as_percent_of_the_mean_size": 13.2, "mean_absolute_difference_in_changes_between_members_as_percent_of_their_mean_size": null}, "optB88-vdW against rev-vdW-DF2": {"on_each_member's_sign": {"agree": 2, "disagree": 0}, "on_each_pair's_order": {"agree": 0, "disagree": 0, "too_close_to_tell": 1}, "mean_difference": 0.155, "mean_absolute_difference_as_percent_of_the_mean_size": 21.5, "mean_absolute_difference_in_changes_between_members_as_percent_of_their_mean_size": null}, "RPBE against rev-vdW-DF2": {"on_each_member's_sign": {"agree": 2, "disagree": 0}, "on_each_pair's_order": {"agree": 0, "disagree": 0, "too_close_to_tell": 1}, "mean_difference": 0.425, "mean_absolute_difference_as_percent_of_the_mean_size": 59.0, "mean_absolute_difference_in_changes_between_members_as_percent_of_their_mean_size": null}}}, {"quantity": "the barrier, as the rise from the reactants to the highest of them, the top and the products, in eV", "methods_and_checks": ["Plane-wave PAW DFT. rev-vdW-DF2 made the structures and vibrations, from starts that learned potentials proposed, and r²SCAN+rVV10, optB88-vdW and RPBE are single points on those structures. optB88-vdW is close kin to rev-vdW-DF2, so their agreement shows little, and RPBE has no dispersion, so it binds large fragments too weakly. A star marks what is adsorbed. Each fragment is alone in its cell on a clean face, where a film that grows is crowded and rough. Energies are electronic, with no zero-point energy unless they say so. Against 15 barriers of small molecules on Ru, Rh, Ir and NiAl, derived from measurements (three are those of functionals that match molecular beams, one of them RPBE), the mean absolute error was 0.41 eV (46% of the mean size) in rev-vdW-DF2, 0.50 (55%) in r²SCAN+rVV10, 0.35 (39%) in optB88-vdW and 0.16 (18%) in RPBE. On average rev-vdW-DF2 put the 7 from the gas 0.56 eV (77%) too low, the 5 splittings on the surface 0.29 eV (31%) too low and the 3 recombinations 0.28 eV (22%) too high. In rev-vdW-DF2, 29 differences between them of over 0.2 eV (0.87 on average) were 58% off, and 86% had the right sign. So rev-vdW-DF2 missed our pass mark (0.2 eV and 25%, with differences under 50% off and 85% right in sign). RPBE met it. Trends between faces are barely tested. No measured case had a halogen, a precursor or a large ligand, or was on Mo or a silicide. In all 26 whole reactions that were checked against tabulated enthalpies (of metal halides, carbonyls and RuO₄), all four methods put the way from the gaseous precursor to the film too far uphill, by a mean 1.6 to 1.9 eV a molecule (47% to 57% of the mean size). Their spread doesn't show this error, and how it's shared among the steps is unknown."], "members": [{"member": "Mo(110)", "rev-vdW-DF2": 0.31, "r²SCAN+rVV10": 0.23, "optB88-vdW": 0.38, "RPBE": 0.67}, {"member": "W(110)", "rev-vdW-DF2": 0.32, "r²SCAN+rVV10": 0.34, "optB88-vdW": 0.38, "RPBE": 0.76}], "agreement": {"margin": 0.05, "all methods but RPBE": {"on_each_member's_sign": {"agree": 2, "disagree": 0}, "on_each_pair's_order": {"agree": 0, "disagree": 0, "too_close_to_tell": 1}}, "all methods": {"on_each_member's_sign": {"agree": 2, "disagree": 0}, "on_each_pair's_order": {"agree": 0, "disagree": 0, "too_close_to_tell": 1}}, "r²SCAN+rVV10 against rev-vdW-DF2": {"on_each_member's_sign": {"agree": 2, "disagree": 0}, "on_each_pair's_order": {"agree": 0, "disagree": 0, "too_close_to_tell": 1}, "mean_difference": -0.03, "mean_absolute_difference_as_percent_of_the_mean_size": 15.9, "mean_absolute_difference_in_changes_between_members_as_percent_of_their_mean_size": null}, "optB88-vdW against rev-vdW-DF2": {"on_each_member's_sign": {"agree": 2, "disagree": 0}, "on_each_pair's_order": {"agree": 0, "disagree": 0, "too_close_to_tell": 1}, "mean_difference": 0.065, "mean_absolute_difference_as_percent_of_the_mean_size": 20.6, "mean_absolute_difference_in_changes_between_members_as_percent_of_their_mean_size": null}, "RPBE against rev-vdW-DF2": {"on_each_member's_sign": {"agree": 2, "disagree": 0}, "on_each_pair's_order": {"agree": 0, "disagree": 0, "too_close_to_tell": 1}, "mean_difference": 0.4, "mean_absolute_difference_as_percent_of_the_mean_size": 127.0, "mean_absolute_difference_in_changes_between_members_as_percent_of_their_mean_size": null}}}]}